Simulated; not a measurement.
{"fragment": "RhCl(PF3)2", "formula": "RhP2ClF6", "covered_by": "Zn*, 25 in the cell, or 15.9 a nm²", "face": "Rh(111)", "about": "Part of a network of reactions for the thermal atomic layer deposition of Rh on itself. The slab was cut from the crystal at rev-vdW-DF2's lattice (a = 3.811 Å), and is 6.6 Å thick, with its lowest 50% of atoms held. In rev-vdW-DF2's tests of this slab with Cl, CO and an adatom, a finer k-mesh than the energies' moved an energy of adsorption by up to 0.01 eV (0.6%), a wider cell (where the site was the same) by 0.04 eV (2.1%), and more held layers by 0.06 eV (3.0%), where the percentages are of those energies' mean size. The clean slab has no moment in rev-vdW-DF2, but r²SCAN+rVV10 has a magnetic state that is 3 meV an atom lower, which isn't used.", "method": "Plane-wave PAW DFT in our DFT code. rev-vdW-DF2 made the structures and vibrations, from starts that learned potentials proposed, and r²SCAN+rVV10, optB88-vdW and RPBE are single points on those structures. optB88-vdW is close kin to rev-vdW-DF2, so their agreement shows little. RPBE has no dispersion, so it binds large fragments too weakly, to the slab and to each other. A star marks what is adsorbed. Energies are electronic, with no zero-point energy unless they say so. PET-MAD ran with D3 dispersion. The slab is Rh100, with its lowest 50 atoms held, in a cell of 1.57 nm² by 27.5 Å, with a dipole correction. Its k-mesh is 2×2 shifted for structures and 3×3 for energies, which are extrapolated from a Gaussian smearing of 0.2 eV. Each energy had a search for lower electronic states. rev-vdW-DF2's also tested for a magnet, and the other methods have spin only where it found one. In a bond or a structure the slab's atoms are marked (s) and the layer's (l), and z is from the slab's highest atom under the layer alone. Atoms count as bonded within 1.22 times the sum of their covalent radii plus 0.1 Å, and hollows of different stacking aren't told apart. Wavenumbers are with the slab held still, so by the reduced mass the stretch of a bond to one of its atoms is too low, by up to about half where that atom is much the lighter. The layer is held still too, so the stretch of a heavy atom's bond to one of its light atoms can be several times too low. The layer serves as the surface. Its atoms stay near their places in the lowest arrangement found in which all touch the slab, and none of the slab's moves by over about 1.8 Å. Each energy is taken against that layer alone. Whatever the equation names is added to the whole layer. Whether such a layer would form, or last at a process's temperature, isn't tested here.", "the_layer_alone_in_rev-vdW-DF2": {"copies_by_their_bonds": {"Zn to 3 Rh": 25}, "contacts_of_bonding_length_between_copies": {"Zn–Zn": 75}}, "known_errors": ["Against 9 binding energies of H, O and small molecules on Ru, Rh and Ir, derived from measurements, the mean absolute error was 0.33 eV (29% of the mean size) in rev-vdW-DF2, 0.49 (43%) in r²SCAN+rVV10, 0.33 (29%) in optB88-vdW and 0.29 (25%) in RPBE. In rev-vdW-DF2, all of them were too strong. RPBE's error is mostly that of NH₃ and two alkanes, which it binds too weakly or not at all. In rev-vdW-DF2, 7 differences between them of over 0.2 eV (0.61 on average) were 25% off, and 100% had the right sign. So rev-vdW-DF2 missed our pass mark (0.2 eV and 25%, with differences under 50% off and 85% right in sign). Trends between faces are barely tested. No measured case had a halogen, a precursor or a large ligand, or was on Mo or a compound.", "In all 26 whole reactions that were checked against tabulated enthalpies (of metal halides, carbonyls and RuO₄), all four methods put the way from the gaseous precursor to the film too far uphill, by a mean 1.6 to 1.9 eV a molecule (47% to 57% of the mean size). Their spread doesn't show this error, and how it's shared among the steps is unknown.", "That check is of clean faces. Among spectators only two values were checked, water's binding among O on Ru and CO's barrier to burning among O on Rh (with 0.44 of a layer, against the measured 0.5), and the mean absolute error was 0.18 eV (20% of the mean size) in rev-vdW-DF2, 0.33 (37%) in r²SCAN+rVV10, 0.18 (21%) in optB88-vdW and 0.27 (30%) in RPBE. These are too few for a pass.", "A lower arrangement may exist. A fragment that is no step's reactant has seldom had such a start.", "Of 161 random states and tops on covered faces, a search twice as long from another seed found one lower by over 0.1 eV for 29 (18%), by 1.12 eV at most, and only a higher one for 25. It found one for 1 of the 2 that had none.", "In 14 random cases with no spin in the narrower cells, VASP's r²SCAN+rVV10 gave the saddles' heights over their two ends within 0.008 eV of this program's on average (1.0% of their mean size), and 0.04 eV at worst."], "search": "The learned potential PET-MAD relaxed 112 starts, and then 96 changes to the lowest. The starts brought the free molecule down onto the layer, and as that could bond its centre to the surface, 72 more were docked. Another learned potential relaxed the lowest again, with more starts. DFT relaxed 4 of the proposed structures.", "reaction": "RhCl(PF3)2(g) → RhCl(PF3)2*", "its_energy_eV": {"covered": {"rev-vdW-DF2": -2.61, "r²SCAN+rVV10": -2.92, "optB88-vdW": -2.76, "RPBE": -1.15, "range": "1.77 eV, 75% of their mean size (0.31 eV without RPBE)", "signs": "agree"}, "clean": {"rev-vdW-DF2": -3.33, "r²SCAN+rVV10": -3.86, "optB88-vdW": -3.39, "RPBE": -1.48}}, "rise_from_the_clean_face_eV": {"rev-vdW-DF2": 0.72, "r²SCAN+rVV10": 0.94, "optB88-vdW": 0.63, "RPBE": 0.33, "range": "0.61 eV, 93% of their mean size (0.31 eV without RPBE)", "signs": "agree"}, "in_rev-vdW-DF2": {"bonded": "Rh to 3 Zn; Cl to 1 Zn", "bonded_on_the_clean_face": "Rh to 3 Rh; Cl to 1 Rh; P to 1 Rh", "bonds_to_the_slab_Å": {"Rh1–Zn(l)": [2.53, 2.53, 2.58], "Cl2–Zn(l)": [2.32]}, "own_bonds_Å": {"Rh1–Cl2": 2.6, "Rh1–P4": 2.19, "F3–P4": 1.6, "P4–F5": 1.59, "P4–F6": 1.58, "Rh1–P8": 2.19, "F7–P8": 1.6, "P8–F9": 1.59, "P8–F10": 1.58}, "bader_charge_e": -0.94, "bader_charges_e": {"Rh1": -0.28, "Cl2": -0.54, "F3": -0.82, "P4": 2.35, "F5": -0.8, "F6": -0.79, "F7": -0.82, "P8": 2.35, "F9": -0.8, "F10": -0.79}, "work_function_eV": {"the_layer_alone": 4.65, "with_it": 5.32}, "wavenumbers_cm-1": "22 25 27 33 41 55 63 74 77 120 166 172 173 197 206 220 260 267 335 343 346 355 476 489 751 761 778 791 795 838", "structure_Å": "Rh1 0.00 0.00 4.13; Cl2 0.00 -2.57 4.50; F3 -2.58 1.88 5.08; P4 -1.72 0.56 5.36; F5 -2.96 -0.43 5.52; F6 -1.50 0.84 6.91; F7 2.58 1.89 5.08; P8 1.72 0.57 5.36; F9 2.96 -0.42 5.52; F10 1.50 0.84 6.91; Zn(l) -1.46 -0.54 2.13; Zn(l) 0.00 1.78 2.27; Zn(l) 1.45 -0.54 2.13; Zn(l) 0.00 -2.91 2.20"}, "doubts": ["Some of these results are doubtful; see the notes after them."], "notes_on_the_results": {"doubts": ["On PET-MAD 26 of 112 starts of RhCl(PF3)2* broke up, so it may split as it lands. Its state is only the lowest that stayed whole.", "On PET-MAD 12 of 64 starts of RhCl(PF3)2* on the clean face broke up, so it may split as it lands. Its state is only the lowest that stayed whole."]}, "run_times": ["a search for a fragment's layers with the learned potential PET-MAD (133 atoms): 1,267 s on 16 vCPUs (AMD EPYC).", "anneals by molecular dynamics, and relaxations with a learned potential, and not DFT (125 atoms): 46 s on one shared H100.", "relaxations with a learned potential, and not DFT, 2 runs (125 to 135 atoms): 1 to 45 s each on one shared H100.", "rev-vdW-DF2 relaxation of a slab in our DFT code, 6 runs (125 to 135 atoms): 81 to 787 s each on 16 vCPUs (AMD EPYC, Intel Xeon).", "rev-vdW-DF2 single point on a slab in our DFT code, with a search for lower electronic states, 2 runs (125 atoms): 76 to 1,371 s each on 16 vCPUs (AMD EPYC, Intel Xeon).", "a search for a fragment's poses with the learned potential PET-MAD (135 atoms): 1,673 s on 16 vCPUs (AMD EPYC).", "a run of our DFT code that needed more memory, 2 runs (125 to 135 atoms): 373 to 767 s each on 16 vCPUs (AMD EPYC, Intel Xeon).", "rev-vdW-DF2 single point on a slab in our DFT code, with a search for lower electronic states, 2 runs (125 to 135 atoms): 651 to 876 s each on 32 vCPUs (AMD EPYC, Intel Xeon).", "r²SCAN+rVV10 single point on a slab in our DFT code, with a search for lower electronic states, 2 runs (125 to 135 atoms): 414 to 481 s each on 16 vCPUs (AMD EPYC).", "optB88-vdW single point on a slab in our DFT code, with a search for lower electronic states, 2 runs (125 to 135 atoms): 143 to 171 s each on 16 vCPUs (AMD EPYC, Intel Xeon).", "RPBE single point on a slab in our DFT code, with a search for lower electronic states, 2 runs (125 to 135 atoms): 95 to 239 s each on 16 vCPUs (AMD EPYC, Intel Xeon).", "rev-vdW-DF2 force constants of an adsorbate by finite differences in our DFT code, 2 runs (135 atoms): 2,113 to 2,518 s each on 16 vCPUs (Intel Xeon)."]}